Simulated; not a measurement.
{"material": "amorphous SiO₂/largely crystalline HfO₂ with an oxide layer of 50% Ca and 50% Po", "family": "dipole layers between amorphous silica and largely crystalline hafnia", "design": {"dopant": "Ca", "codopant": "Po", "share": 50}, "added_cations_1e14_per_cm2": {"Ca": 3.63, "Po": 3.63}, "method": "Learned potentials made this structure. NEP89 quenched the two films, and PET-MAD relaxed them, and then, with every mass set to 25 u, melted the middle of the stack at 5000 K, held it at 3200 K for 4.5 ps, cooled it to 1400 K in 9 ps and then to 100 K, and relaxed it. r²SCAN at 500 eV (PAW, Γ point, dipole correction) then relaxed it for up to 12 steps, towards 0.12 eV/Å. Atoms tagged 0 stayed where the potentials put them, and those tagged 2 moved as one body. The undoped stacks' and crystalline oxides' values were calculated beforehand in the DFT code, with the same PAW files. A threshold shift is the vacuum step of a blank, which is the same stack with a layer of HfO₂, less this stack's.", "check_against_measurements": "This method missed its check: for six elements, differences between mean shifts were 0.32 V off, where 0.25 was allowed and predicting no change gives 0.44. That supports a large change's direction, and not its size. The other quantities are unchecked. No measured shift was compared for Ca. No measured shift was compared for Po.", "limits": "There is no silicon channel, gate metal or fixed charge, and the layer was put at the interface by hand. The potentials have no explicit long-range electrostatics. PET-MAD's energies favour large dipoles more than r²SCAN's do, so it probably exaggerates differences between layers. The slab's free faces can set its gap. The melt's height is fixed by an assumed volume for each oxide, which the added thickness mostly repeats.", "note": "This is one small glass. Its step scatters from glass to glass by 0.6 to 1.2 V, depending on the layer, so only the mean of many is a prediction. A state's shares are as the DFT code divides it among the atoms, and another division would give other shares.", "zero_of_the_shifts": "The blank only adds HfO₂ to HfO₂, which should shift nothing, yet its vacuum step lies 0.26 ± 0.05 V from that of the stack with no layer, for an unknown cause. So the zero of these shifts is unsure by about that much, and those from the blank were mostly more negative than the measured ones.", "threshold_shift_of_all_cells_V": {"mean": -0.968, "standard_error": 0.074, "cells": 127, "mean_from_the_stack_with_no_layer": -0.707}, "r2SCAN": {"vacuum_step_hafnia_less_silica_eV": -0.461, "slab_gap_eV": 1.858, "highest_filled_state_shares": {"O": 0.96, "Si": 0.0, "Hf": 0.04, "Ca": 0.0, "Po": 0.0}, "lowest_empty_state_shares": {"O": 0.43, "Si": 0.02, "Hf": 0.02, "Ca": 0.07, "Po": 0.46}, "threshold_shift_V": -0.287, "largest_force_left_eV_per_angstrom": 0.06, "dopants": {"Ca": {"effective_coordination_number": 4.97, "oxygen_bond_angstrom": 2.338, "share_of_its_oxygens_on_Si": 0.44, "share_of_its_oxygens_on_Hf": 0.5}, "Po": {"effective_coordination_number": 3.68, "oxygen_bond_angstrom": 2.069, "share_of_its_oxygens_on_Si": 0.29, "share_of_its_oxygens_on_Hf": 0.64}}, "Si_O_Si_bridges": 42, "oxygens_on_one_Si": 12, "O_O_bonds": 0}, "structure_from_the_learned_potentials": {"cell_angstrom": [10.5, 10.5, 29.0], "elements": "O Si Si O Si Si O O O O O O O O Si Si O Si O O Si O Si O O O O O O O O O Si Si Si Si O Si O O O O O O O O O Si Si Si O O Si O Si Si Si O O Si O Si O O O O O O O O Si O O O O Hf O Hf Hf O O Hf O O Hf O O O O O O O O O Hf O O O O Hf Hf O Hf Hf Hf O O Hf O Hf O O Hf Hf Hf O Hf O Hf Hf O Hf O O O O O O O O O O O O Hf O O Hf O O Hf Hf O O O O O O O Ca O O Po Po Po O Po Ca O Ca Ca O O O", "tags": "00111101010010011110101010000111100000111001111110000100010111100000100121211221211121122222111212121221122221222221121211111112212111122221121211111111111111111111", "positions_angstrom": [[3.792, 8.636, 7.699], [7.759, 6.128, 5.966], [9.896, 1.17, 9.494], [10.224, 5.87, 12.529], [0.016, 8.762, 8.969], [2.359, 9.304, 11.061], [2.529, 9.743, 5.77], [4.146, 4.915, 9.861], [0.84, 8.974, 7.573], [9.692, 7.406, 8.9], [9.82, 1.981, 8.101], [0.315, 0.647, 6.081], [1.031, 8.713, 10.291], [5.934, 2.507, 5.675], [5.158, 8.145, 8.44], [5.986, 0.12, 11.936], [9.053, 4.446, 14.789], [3.169, 1.114, 9.15], [4.768, 0.986, 12.704], [5.305, 6.587, 8.058], [9.534, 0.142, 17.013], [7.894, 6.068, 7.577], [5.011, 5.058, 13.187], [7.062, 10.428, 5.63], [5.902, 2.88, 10.027], [6.581, 5.103, 5.518], [7.075, 1.338, 7.827], [5.059, 8.904, 5.392], [7.426, 7.683, 5.557], [5.34, 8.094, 10.03], [3.264, 8.026, 11.506], [6.101, 0.366, 10.332], [7.776, 3.714, 14.171], [0.003, 4.905, 6.104], [1.467, 10.311, 6.854], [2.9, 5.617, 5.899], [6.392, 8.9, 7.697], [5.436, 4.038, 5.983], [4.497, 3.89, 12.152], [5.24, 6.453, 12.3], [8.7, 1.702, 10.506], [0.161, 3.307, 5.951], [8.515, 2.015, 5.778], [7.259, 2.684, 15.278], [1.894, 10.04, 12.414], [0.814, 1.298, 10.189], [3.25, 2.425, 10.247], [8.599, 1.636, 12.136], [6.062, 1.491, 9.125], [7.073, 1.446, 6.209], [10.377, 5.223, 7.703], [4.625, 1.343, 8.407], [3.629, 8.592, 6.063], [8.808, 5.179, 9.94], [6.535, 8.962, 6.058], [9.963, 1.967, 6.481], [4.356, 5.309, 8.322], [9.966, 1.147, 12.804], [9.2, 5.596, 5.383], [4.491, 3.49, 10.57], [3.225, 10.288, 10.098], [4.86, 7.851, 11.55], [9.573, 10.062, 9.237], [1.372, 5.433, 5.431], [4.016, 4.548, 5.312], [2.956, 5.472, 7.524], [5.168, 4.098, 7.598], [2.117, 0.875, 7.928], [5.596, 8.777, 18.119], [3.246, 7.139, 5.491], [9.157, 5.873, 8.556], [7.444, 0.505, 12.541], [4.15, 7.378, 23.688], [3.947, 6.991, 16.609], [0.652, 10.192, 23.644], [5.685, 10.209, 19.522], [3.972, 9.073, 20.08], [0.652, 3.572, 22.154], [4.152, 8.824, 22.166], [7.738, 3.484, 19.976], [5.904, 4.987, 21.672], [2.504, 4.913, 19.544], [2.0, 6.722, 19.086], [0.355, 0.192, 16.077], [4.151, 3.571, 22.156], [0.61, 1.141, 19.762], [2.829, 4.437, 17.592], [5.903, 10.237, 21.682], [0.651, 4.938, 23.628], [7.649, 10.191, 23.643], [7.654, 4.938, 23.629], [2.402, 4.986, 21.673], [2.042, 2.029, 17.137], [1.732, 6.872, 14.322], [2.12, 10.376, 19.581], [7.649, 2.134, 23.684], [7.452, 7.706, 16.313], [7.649, 7.378, 23.687], [5.574, 3.753, 17.651], [5.9, 6.234, 23.258], [7.693, 7.888, 18.369], [4.149, 2.132, 23.687], [0.652, 8.825, 22.169], [0.392, 7.751, 18.469], [6.624, 1.21, 16.36], [2.402, 2.457, 21.871], [9.402, 7.711, 21.877], [7.651, 8.825, 22.167], [9.4, 10.238, 21.687], [6.007, 4.629, 19.43], [5.9, 7.711, 21.876], [2.4, 10.238, 21.684], [9.4, 6.232, 23.259], [9.4, 0.99, 23.268], [2.401, 6.233, 23.258], [4.562, 1.737, 16.055], [2.554, 5.779, 15.764], [0.651, 2.134, 23.683], [9.693, 2.46, 19.589], [5.9, 0.986, 23.265], [0.794, 8.906, 20.094], [10.279, 6.122, 14.502], [9.327, 1.6, 17.762], [3.84, 0.952, 19.045], [0.641, 3.804, 19.886], [0.772, 6.848, 16.62], [6.455, 1.062, 18.299], [9.4, 2.459, 21.873], [4.155, 10.19, 23.64], [8.495, 8.086, 11.618], [4.152, 4.937, 23.629], [6.732, 6.118, 18.38], [2.247, 9.096, 17.905], [9.259, 6.852, 18.925], [3.852, 7.711, 18.476], [9.402, 4.986, 21.671], [5.899, 2.458, 21.872], [7.65, 3.573, 22.154], [2.402, 7.712, 21.876], [4.104, 3.55, 19.894], [3.877, 2.621, 17.873], [2.401, 0.988, 23.266], [4.354, 6.034, 19.494], [0.651, 7.378, 23.688], [8.133, 6.649, 14.066], [7.382, 9.073, 19.97], [8.089, 3.066, 12.707], [9.495, 9.25, 17.841], [5.835, 10.292, 15.104], [1.584, 1.839, 12.091], [1.152, 4.448, 15.132], [5.612, 9.074, 12.342], [0.796, 2.403, 15.63], [3.963, 0.436, 14.556], [7.882, 8.62, 14.574], [6.461, 4.674, 13.85], [8.334, 6.126, 11.812], [10.193, 9.371, 12.287], [9.954, 8.382, 14.48], [1.442, 8.785, 15.563], [5.987, 5.709, 16.232], [4.122, 5.228, 14.511], [2.295, 1.898, 14.288], [8.229, 0.004, 16.025]]}, "structure_after_r2SCAN": {"cell_angstrom": [10.5, 10.5, 29.0], "elements": "O Si Si O Si Si O O O O O O O O Si Si O Si O O Si O Si O O O O O O O O O Si Si Si Si O Si O O O O O O O O O Si Si Si O O Si O Si Si Si O O Si O Si O O O O O O O O Si O O O O Hf O Hf Hf O O Hf O O Hf O O O O O O O O O Hf O O O O Hf Hf O Hf Hf Hf O O Hf O Hf O O Hf Hf Hf O Hf O Hf Hf O Hf O O O O O O O O O O O O Hf O O Hf O O Hf Hf O O O O O O O Ca O O Po Po Po O Po Ca O Ca Ca O O O", "tags": "00111101010010011110101010000111100000111001111110000100010111100000100121211221211121122222111212121221122221222221121211111112212111122221121211111111111111111111", "positions_angstrom": [[3.792, 8.636, 7.699], [7.759, 6.128, 5.966], [9.851, 1.136, 9.47], [10.179, 5.964, 12.414], [-0.002, 8.764, 8.958], [2.318, 9.353, 11.061], [2.529, 9.743, 5.77], [4.133, 4.915, 9.853], [0.84, 8.974, 7.573], [9.69, 7.4, 8.902], [9.82, 1.981, 8.101], [0.315, 0.647, 6.081], [1.001, 8.748, 10.283], [5.934, 2.507, 5.675], [5.158, 8.145, 8.44], [5.964, 0.161, 11.9], [8.975, 4.49, 14.71], [3.177, 1.108, 9.134], [4.749, 1.05, 12.617], [5.305, 6.587, 8.058], [9.405, 0.191, 16.788], [7.894, 6.068, 7.577], [4.955, 5.073, 13.111], [7.062, 10.428, 5.63], [5.886, 2.873, 10.017], [6.581, 5.103, 5.518], [7.075, 1.338, 7.827], [5.059, 8.904, 5.392], [7.426, 7.683, 5.557], [5.312, 8.105, 10.027], [3.226, 8.083, 11.519], [6.107, 0.351, 10.295], [7.712, 3.767, 14.069], [0.003, 4.905, 6.104], [1.467, 10.311, 6.854], [2.9, 5.617, 5.899], [6.392, 8.9, 7.697], [5.436, 4.038, 5.983], [4.478, 3.879, 12.109], [5.186, 6.485, 12.265], [8.652, 1.688, 10.459], [0.161, 3.307, 5.951], [8.515, 2.015, 5.778], [7.203, 2.672, 15.097], [1.852, 10.116, 12.396], [0.754, 1.204, 10.19], [3.218, 2.432, 10.203], [8.549, 1.715, 12.09], [6.064, 1.491, 9.114], [7.073, 1.446, 6.209], [10.377, 5.223, 7.703], [4.625, 1.343, 8.407], [3.629, 8.592, 6.063], [8.808, 5.163, 9.924], [6.535, 8.962, 6.058], [9.963, 1.967, 6.481], [4.356, 5.309, 8.322], [9.922, 1.29, 12.781], [9.2, 5.596, 5.383], [4.468, 3.48, 10.537], [3.22, 10.294, 10.089], [4.816, 7.895, 11.541], [9.517, 10.044, 9.182], [1.372, 5.433, 5.431], [4.016, 4.548, 5.312], [2.956, 5.472, 7.524], [5.168, 4.098, 7.598], [2.117, 0.875, 7.928], [5.438, 8.808, 17.929], [3.246, 7.139, 5.491], [9.157, 5.873, 8.556], [7.417, 0.566, 12.516], [3.956, 7.414, 23.457], [3.835, 7.016, 16.422], [0.458, 10.228, 23.412], [5.489, 10.246, 19.32], [3.783, 9.111, 19.851], [0.458, 3.608, 21.922], [3.958, 8.86, 21.935], [7.545, 3.521, 19.741], [5.71, 5.023, 21.44], [2.316, 4.933, 19.324], [1.821, 6.725, 18.813], [0.232, 0.275, 15.867], [3.957, 3.607, 21.924], [0.417, 1.178, 19.504], [2.668, 4.427, 17.365], [5.71, 10.273, 21.45], [0.457, 4.973, 23.397], [7.455, 10.227, 23.411], [7.46, 4.974, 23.397], [2.208, 5.022, 21.441], [1.984, 1.98, 16.969], [1.663, 6.936, 14.186], [1.937, 10.426, 19.352], [7.455, 2.17, 23.453], [7.325, 7.752, 16.143], [7.455, 7.414, 23.455], [5.438, 3.846, 17.444], [5.707, 6.27, 23.027], [7.533, 7.945, 18.194], [3.956, 2.168, 23.455], [0.458, 8.861, 21.937], [0.219, 7.784, 18.261], [6.52, 1.222, 16.176], [2.208, 2.493, 21.64], [9.208, 7.747, 21.645], [7.458, 8.861, 21.936], [9.206, 10.273, 21.455], [5.836, 4.69, 19.245], [5.707, 7.746, 21.644], [2.207, 10.274, 21.452], [9.207, 6.268, 23.027], [9.206, 1.026, 23.036], [2.207, 6.269, 23.027], [4.492, 1.846, 15.802], [2.461, 5.785, 15.601], [0.458, 2.17, 23.451], [9.494, 2.509, 19.378], [5.707, 1.022, 23.034], [0.632, 8.94, 19.852], [10.196, 6.175, 14.428], [9.124, 1.635, 17.527], [3.693, 0.977, 18.86], [0.454, 3.838, 19.63], [0.541, 6.845, 16.384], [6.238, 1.126, 18.09], [9.206, 2.494, 21.641], [3.962, 10.226, 23.409], [8.461, 8.168, 11.535], [3.958, 4.973, 23.397], [6.568, 6.195, 18.236], [2.084, 9.124, 17.665], [9.095, 6.902, 18.735], [3.682, 7.744, 18.283], [9.208, 5.022, 21.439], [5.706, 2.494, 21.64], [7.456, 3.609, 21.922], [2.208, 7.748, 21.645], [3.931, 3.579, 19.665], [3.793, 2.653, 17.695], [2.207, 1.024, 23.034], [4.156, 6.062, 19.287], [0.458, 7.414, 23.456], [8.078, 6.689, 13.934], [7.223, 9.15, 19.756], [8.02, 3.167, 12.576], [9.366, 9.3, 17.612], [5.693, 10.26, 15.001], [1.519, 1.962, 12.01], [1.064, 4.474, 14.902], [5.587, 9.114, 12.322], [0.743, 2.432, 15.494], [3.871, 0.48, 14.413], [7.77, 8.652, 14.423], [6.401, 4.732, 13.779], [8.313, 6.216, 11.734], [10.118, 9.504, 12.207], [9.827, 8.486, 14.327], [1.32, 8.832, 15.405], [5.87, 5.777, 16.098], [4.029, 5.218, 14.398], [2.217, 1.952, 14.156], [8.118, 0.015, 15.783]]}, "run_times": ["melt and quench of 2 cells with the learned potential PET-MAD, 64 runs (164 atoms): 1,978 to 8,835 s each on 4 vCPUs (AMD EPYC, Intel Xeon).", "r²SCAN relaxation, 127 runs (164 atoms): 495 to 2,556 s each on 16 vCPUs (AMD EPYC, Intel Xeon).", "HSE06 single point, 4 runs (164 atoms): 1,406 to 2,789 s each on 16 vCPUs (Intel Xeon)."]}